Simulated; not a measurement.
{"formula": "Ga2SbAs", "space_group": "I-42d", "property": "shifts of the vibrations at Γ with pressure", "method": {"name": "harmonic modes at Γ, from force constants by displacements in r²SCAN+rVV10, in cells with 2% less and more volume, with the shape and atoms relaxed", "program": "The DFT code, with our own scripts for the modes and their slopes", "known_error": "In our tests on 14 insulators without moments, half of 62 measured slopes, all under 10 cm⁻¹ per GPa, were met within 0.4, and nine in ten within 1.1."}, "notes": ["A Grüneisen parameter is −d ln ν/d ln V, and a slope is that times the frequency over the bulk modulus, both at zero pressure and 0 K.", "In our tests, two codes' Grüneisen parameters differed by up to 0.15 for lines above 170 cm⁻¹, and mostly by up to 0.4 for those from 90 to 150, and none under 90 was compared. For a line near 90 cm⁻¹ that pressure softens fast, they were −5.9 and −4.4.", "Polar modes are taken at their transverse frequencies.", "The values leave out spin–orbit coupling.", "The remaining notes are on the crystal's structure and ground state.", "Without spin–orbit coupling, a narrow gap in r²SCAN+rVV10 of a compound of Sb, Te, Hg or Tl can be too wide as well as too narrow.", "With spin–orbit coupling a gap in r²SCAN+rVV10 is usually too narrow, so it needn't be nearer the real one than the gap without."], "values": {"highest_mode_slope_cm-1_per_GPa": 5.8, "highest_mode_gruneisen_parameter": 1.46, "least_gruneisen_parameter_of_modes_from_50_cm-1": -1.3, "modes": [{"frequency_cm-1": 66, "symmetry": "E", "allowed_in": "Raman and infrared", "gruneisen_parameter": -1.3, "slope_cm-1_per_GPa": -1.4, "kinetic_energy_and_motion": "Ga 47%, Sb 41%"}, {"frequency_cm-1": 90, "symmetry": "E", "allowed_in": "Raman and infrared", "gruneisen_parameter": 0.0, "slope_cm-1_per_GPa": 0.0, "kinetic_energy_and_motion": "Ga 59%, As 25%, Sb 16%"}, {"frequency_cm-1": 95, "symmetry": "B1", "allowed_in": "Raman", "gruneisen_parameter": -0.1, "slope_cm-1_per_GPa": -0.1, "kinetic_energy_and_motion": "Sb 46%, Ga 41%"}, {"frequency_cm-1": 96, "symmetry": "B2", "allowed_in": "Raman and infrared", "gruneisen_parameter": -0.1, "slope_cm-1_per_GPa": -0.2, "kinetic_energy_and_motion": "Ga 46%, Sb 28%, As 26%"}, {"frequency_cm-1": 168, "symmetry": "E", "allowed_in": "Raman and infrared", "gruneisen_parameter": 1.3, "slope_cm-1_per_GPa": 3.5, "kinetic_energy_and_motion": "Sb 50%, As 43%"}, {"frequency_cm-1": 189, "symmetry": "B1", "allowed_in": "Raman", "gruneisen_parameter": 1.2, "slope_cm-1_per_GPa": 3.5, "kinetic_energy_and_motion": "Sb 50%, As 33%, Ga 17%; stretches Ga–Sb"}, {"frequency_cm-1": 192, "symmetry": "A1", "allowed_in": "Raman", "gruneisen_parameter": 1.19, "slope_cm-1_per_GPa": 3.5, "kinetic_energy_and_motion": "Ga 100%"}, {"frequency_cm-1": 192, "symmetry": "A2", "allowed_in": "neither Raman nor infrared", "gruneisen_parameter": 1.16, "slope_cm-1_per_GPa": 3.5, "kinetic_energy_and_motion": "Ga 100%; stretches Ga–Sb"}, {"frequency_cm-1": 218, "symmetry": "E", "allowed_in": "Raman and infrared", "gruneisen_parameter": 1.51, "slope_cm-1_per_GPa": 5.1, "kinetic_energy_and_motion": "Ga 53%, Sb 44%; stretches Ga–Sb"}, {"frequency_cm-1": 220, "symmetry": "B2", "allowed_in": "Raman and infrared", "gruneisen_parameter": 1.41, "slope_cm-1_per_GPa": 4.8, "kinetic_energy_and_motion": "Ga 63%, Sb 35%; stretches Ga–Sb"}, {"frequency_cm-1": 223, "symmetry": "A2", "allowed_in": "neither Raman nor infrared", "gruneisen_parameter": 1.09, "slope_cm-1_per_GPa": 3.8, "kinetic_energy_and_motion": "Ga 100%"}, {"frequency_cm-1": 236, "symmetry": "B1", "allowed_in": "Raman", "gruneisen_parameter": 1.7, "slope_cm-1_per_GPa": 6.2, "kinetic_energy_and_motion": "As 54%, Ga 41%; stretches Ga–As"}, {"frequency_cm-1": 240, "symmetry": "E", "allowed_in": "Raman and infrared", "gruneisen_parameter": 1.49, "slope_cm-1_per_GPa": 5.6, "kinetic_energy_and_motion": "Ga 48%, As 40%; stretches Ga–As and Ga–Sb"}, {"frequency_cm-1": 257, "symmetry": "B2", "allowed_in": "Raman and infrared", "gruneisen_parameter": 1.51, "slope_cm-1_per_GPa": 6.0, "kinetic_energy_and_motion": "As 50%, Ga 49%; stretches Ga–As"}, {"frequency_cm-1": 258, "symmetry": "E", "allowed_in": "Raman and infrared", "gruneisen_parameter": 1.46, "slope_cm-1_per_GPa": 5.8, "kinetic_energy_and_motion": "As 53%, Ga 46%; stretches Ga–As"}], "bulk_modulus_GPa": 64, "percent_change_of_axes_for_1_percent_of_volume": {"a": 0.34, "c": 0.33}}, "structure": {"cell": {"a": 5.88, "c": 11.717}, "sites": [["Ga", "8d", 0.2749, 0.25, 0.125], ["Sb", "4a", 0, 0, 0], ["As", "4b", 0, 0, 0.5]], "relaxed_in": "r²SCAN+rVV10", "starting_structure": "a calculated one from the Alexandria database"}, "ground_state": {"method": "r²SCAN+rVV10", "program": "dft", "energy_above_hull_meV_per_atom": 17, "magnetic_order": "none"}, "notes_on_the_results": {"notes": ["A separate calculation of its harmonic spectrum, by frozen waves, found no imaginary mode at its own wavevectors."]}, "run_times": {"this_property": ["r²SCAN+rVV10 relaxation in a fixed cell, 5 runs (8 atoms, 200 k-points): from 7 s (1 step) to 12 s (3 steps) on 16 vCPUs (AMD EPYC), summing to 44 s.", "r²SCAN+rVV10 finite-difference Γ-point phonons with their ground state, 3 runs (8 atoms, 200 k-points): 61 to 76 s each on 16 vCPUs (AMD EPYC), summing to 3.5 min.", "Together these used 67 vCPU-minutes."]}}